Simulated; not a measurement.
{"formula": "Cs2NpTa3O12", "space_group": "R-3m", "property": "spin–orbit splittings at the band edges", "method": {"name": "r²SCAN with spin–orbit coupling", "program": "dft", "known_error": "In our tests on 11 semiconductors with no atom heavier than tellurium, r²SCAN's split-off energies were typically 5% under the measured ones (in Carrier and Wei, arXiv:cond-mat/0403409), while its gaps are usually too narrow, and its spin splittings have had only one test against measurement (Sakano et al., arXiv:1205.3005)."}, "notes": ["The bands, and so the gap, were made self-consistent with spin–orbit coupling, with no atom moved.", "The crystal has an inversion, which with time reversal keeps every level twofold, so no band's spins are split.", "Coordinates of k are in the reciprocal axes of the conventional cell.", "The remaining notes are on the crystal's structure and ground state.", "Where empty 5f levels set the gap, that in r²SCAN can be far narrower than a hybrid functional's, and we haven't tested it against measurement.", "With spin–orbit coupling a gap in r²SCAN is usually too narrow, so it needn't be nearer the real one than the gap without."], "structure": {"cell": {"a": 7.413, "c": 18.787}, "sites": [["Cs", "6c", 0, 0, 0.3859], ["Np", "3a", 0, 0, 0], ["Ta", "9d", 0.5, 0, 0.5], ["O", "18h", 0.1244, 0.8756, 0.1847], ["O", "18h", 0.1271, 0.8729, 0.9378]], "relaxed_in": "r²SCAN", "starting_structure": "a calculated one from the Alexandria database"}, "values": {"r²SCAN_gap_without_the_coupling_eV": 0.89, "r²SCAN_gap_with_the_coupling_eV": 0.76, "valence_top_at": "near k = (0.07, 0.07, 1.5)", "conduction_bottom_at": "zone-boundary point k = (0, 0, 1.5)", "valence_spin_splitting_meV": 0, "valence_spin_splitting_coefficient_α_eV_Å": 0, "conduction_spin_splitting_meV": 0, "conduction_spin_splitting_coefficient_α_eV_Å": 0}, "ground_state": {"method": "r²SCAN", "program": "dft", "energy_above_hull_meV_per_atom": 12, "magnetic_order": "none"}, "notes_on_the_results": {"notes": ["Without the coupling, neither edge is a threefold level that lies clear of the other bands, so no split-off energy is given."]}, "run_times": {"this_property": ["r²SCAN+SOC single point with band energies (18 atoms, 4×4×4 k-mesh, with a search for the band edges over many further k-points): 6.3 min on 16 vCPUs (Intel Xeon)."]}}